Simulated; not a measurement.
{"formula": "ZnSc2S4", "space_group": "Fd-3m", "property": "relaxed structure and ground state", "method": {"name": "revPBE+D3", "program": "dft", "in_general": "The crystal is relaxed with density functional theory in a plane-wave PAW code, using revPBE+D3, with spin. That is revPBE, a GGA functional, with the D3(BJ) correction for dispersion forces. DFT starts from a learned potential's guess (PET-MAD or PET-OMat) where that lies near the starting structure, and from the starting structure too where the guess goes far. A few collinear magnetic orders are tried wherever a moment survives, and the relaxation keeps the starting symmetry unless such an order lowers it. All this is at 0 K, for perfectly ordered crystals, without zero-point energy, spin–orbit coupling or a Hubbard U."}, "values": {"volume_Å3_per_atom": 19.89, "density_g_per_cm3": 3.38, "formation_energy_eV_per_atom": -1.685, "band_gap_eV": 0.54, "least_direct_gap_eV": 0.54, "magnetic_order": "none"}, "structure": {"origin_choice": 2, "cell": {"a": 10.366}, "sites": [["Zn", "8a", 0.125, 0.125, 0.125], ["Sc", "16d", 0.5, 0.5, 0.5], ["S", "32e", 0.2542, 0.2542, 0.2542]], "relaxed_in": "revPBE+D3", "starting_structure": "a calculated one from the Materials Project", "before_relaxation": {"space_group": "Fd-3m", "origin_choice": 2, "cell": {"a": 10.5}, "sites": [["Zn", "8a", 0.125, 0.125, 0.125], ["Sc", "16d", 0.5, 0.5, 0.5], ["S", "32e", 0.2544, 0.2544, 0.2544]]}}, "notes_on_the_results": {"notes": ["Relaxed ZnSc₂S₄: space group Fd-3m, 14 atoms in the primitive cell, 19.89 Å³ per atom, 3.38 g/cm³", "Neighbours: Zn has 4 S at 2.32 Å [ZnS₄ tetrahedron]. Sc has 6 S at 2.55 Å [ScS₆ octahedron]. S has 1 Zn at 2.32 Å and 3 Sc at 2.55 Å. The shortest Sc–Sc distance is 3.66 Å.", "Formation energy: −1.685 eV per atom, from hcp Zn (space group P6_3/mmc), hcp Sc (space group P6_3/mmc) and orthorhombic S₈ (space group Fddd).", "Magnetism: no moments survive from a start with parallel spins.", "Band gap (revPBE+D3): 0.54 eV, direct, at Γ."]}, "run_times": {"this_calculation": ["revPBE+D3 single point, 3 runs (14 atoms): from 4 s (5×5×5 k-mesh) to 5 s (6×6×6 k-mesh) on 4 vCPUs (AMD EPYC), summing to 14 s.", "revPBE+D3 relaxation (14 atoms, 4×4×4 k-mesh, 5 steps): 7 s on 4 vCPUs (AMD EPYC).", "revPBE+D3 single point with band energies, 2 runs (14 atoms, 5×5×5 k-mesh): 4 s (bands at 2 k-points) and 7 s (bands at 32 k-points) on 4 vCPUs (AMD EPYC).", "s-dftd3, D3 dispersion energies at several volumes (14 atoms): 1 s on 4 vCPUs (AMD EPYC).", "Together these used 2.2 vCPU-minutes."]}}